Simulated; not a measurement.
{"formula": "CoNi", "space_group": "P4/mmm", "property": "Bader charges", "method": {"name": "r²SCAN, with Bader's analysis of the density", "program": "our DFT code", "known_error": "In our tests on over 100 crystals, our DFT code's and VASP's mean charges of an element differed by 0.01 e in the median, and by about 0.3 e at most, in perchlorates, where our DFT code's match a calculation with all the electrons."}, "notes": ["A Bader charge is not an oxidation state: in a salt it's usually smaller, and in an alloy it also counts how the atoms share the space.", "Our own script averages the atoms' charges, and gives any maximum of the density on a bond between two like atoms of a non-metal or metalloid to those atoms.", "Electrons between the atoms, as in an electride, count as an atom's unless the density has a maximum there.", "The remaining notes are on the crystal's structure and ground state.", "r²SCAN puts the magnetic metals Cr, Fe and Co too low in energy beside many of their compounds, so one that has been made can seem unstable, most of all where that element is among its competing phases.", "r²SCAN can give a metal moments that are too large, or that the real one lacks, and can choose the wrong order."], "values": {"mean_charges_e": {"Co": 0.14, "Ni": -0.14}, "mean_basin_volumes_Å3": {"Co": 10.5, "Ni": 10.8}}, "structure": {"cell": {"a": 2.43, "c": 3.602}, "sites": [["Co", "1a", 0, 0, 0], ["Ni", "1d", 0.5, 0.5, 0.5]], "relaxed_in": "r²SCAN", "starting_structure": "a calculated one from the Alexandria database"}, "ground_state": {"method": "r²SCAN", "program": "our DFT code", "energy_above_hull_meV_per_atom": 12, "magnetic_order": "ferromagnetic"}, "notes_on_the_results": {"notes": ["The remaining notes are on the crystal's structure and ground state.", "The crystal lies 12 meV per atom above another structure of this formula, one from our own calculations in space group Pmma."]}, "run_times": {"this_property": ["Our DFT code, r²SCAN single point with Bader charges (2 atoms, 9,386 k-points, spin-polarised): 39 s on 4 vCPUs (AMD EPYC)."]}}